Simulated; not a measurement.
{"formula": "K4HF3", "space_group": "Pm-3m", "property": "electric field gradients and quadrupole couplings", "method": {"name": "r²SCAN", "program": "dft", "known_error": "In our tests on 74 crystals, 83 quadrupole couplings of various elements lay typically 10% from the measured ones, and within 25% four times in five, though small ones can be far off."}, "notes": ["The gradients are for atoms at rest. Vzz is the tensor's principal value of largest size. A coupling is the size of eQVzz/h, for the isotope's tabulated quadrupole moment Q (Stone, IAEA, INDC(NDS)-0833, 2021). A site's number counts its element's sites in the structure's order.", "Our tests had no ²H.", "The remaining notes are on the crystal's structure and ground state.", "The gap in r²SCAN is typically 20 to 30% too narrow, by our tests."], "structure": {"cell": {"a": 5.374}, "sites": [["K", "1a", 0, 0, 0], ["K", "3c", 0, 0.5, 0.5], ["H", "1b", 0.5, 0.5, 0.5], ["F", "3d", 0.5, 0, 0]], "relaxed_in": "r²SCAN", "starting_structure": "a calculated one from the Alexandria database"}, "values": {"sites": {"K1": {"Vzz_1e21_V_per_m2": 0.0}, "K2": {"Vzz_1e21_V_per_m2": 0.034, "asymmetry": 0.0, "Vzz_axis": "along ⟨100⟩ (towards a neighbouring H)", "isotope": "39K", "quadrupole_coupling_size_MHz": 0.049, "highest_NQR_line_MHz": 0.024}, "H": {"Vzz_1e21_V_per_m2": 0.0}, "F": {"Vzz_1e21_V_per_m2": 0.0}}}, "ground_state": {"method": "r²SCAN", "program": "dft", "energy_above_hull_meV_per_atom": 6, "magnetic_order": "none"}, "notes_on_the_results": {"notes": ["At F, Vzz is under 0.005 in size, and is counted as zero."]}, "run_times": {"this_property": ["r²SCAN single point with electric field gradients (8 atoms, 256 k-points): 7 s on 4 vCPUs (Intel Xeon)."]}}